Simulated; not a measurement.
{"formula": "InGa", "space_group": "C2/m", "property": "optical response and colour of a metal", "method": {"name": "r²SCAN", "program": "dft", "known_error": "In our tests on 21 metals, its reflectance near 633 nm missed the measured one by 4 percentage points in the median, but by 19 to 28 in copper, TiN and AuAl₂, and in an earlier test by 38 in VN."}, "notes": ["The spectrum is that of independent particles, without local fields or spin–orbit coupling. The free electrons' damping isn't calculated, but taken as 0.1 eV. The transitions between bands are smeared by 0.1 eV, and their lifetimes, which would smooth peaks and dips, are left out.", "A reflectance is a flat surface's at normal incidence, and the colour is that of its mirror reflection in daylight. They and ε are means over polarisations. The film is free-standing and has that mean ε, and the sunlight is AM1.5G. The sphere is far smaller than the wavelength, and a value for a range is a mean over photon energy. The dip is the lowest clear local minimum from 390 to 750 nm, and its place is only rough.", "The lowest plasmon is taken as the first energy at which ε₁ rises through zero with an ε₂ under 2, or under 5 if that zero is sharp. The strongest peak of energy loss can lie far higher. Over 8 eV ε₁ often grazes zero, so the plasmon can be many eV wide, and another zero could have counted. Its energy hasn't been tested against measurement."], "caution": "The crystal's structure or ground state is in some doubt; see the notes after the results.", "structure": {"cell": {"a": 6.483, "b": 9.31, "c": 3.02, "beta": 96.77}, "sites": [["In", "4g", 0, 0.2006, 0], ["Ga", "4i", 0.3302, 0, 0.2166]], "relaxed_in": "r²SCAN", "starting_structure": "a calculated one from the Alexandria database"}, "values": {"unscreened_plasma_energy_of_free_electrons_eV": 8.98, "least_unscreened_plasma_energy_over_polarisations_eV": 8.49, "polarisation_of_plasmon_and_onset": "in the direction in which the crystal conducts best", "lowest_plasmon_eV": 12.18, "interband_onset_eV": null, "reflectance_percent": {"450 nm": 84, "550 nm": 83, "633 nm": 81, "650 nm": 80}, "permittivity_at_633_nm": {"ε1": -33, "ε2": 33}, "dip_in_reflectance": {"wavelength_nm": 700, "reflectance_percent": 78}, "interband_ε2": {"0.5 eV": 95, "0.75 eV": 73, "1 eV": 52, "1.25 eV": 37, "1.5 eV": 28, "2 eV": 30, "3 eV": 8.4, "5 eV": 2.0}, "plasmonic_quality_−ε1/ε2_at_633_nm": 0.99, "colour_CIELAB": {"L*": 93, "a*": -1, "b*": 0, "C*": 1}, "sunlight_absorbed_by_an_opaque_piece_percent": 16, "daylight_through_a_10_nm_film_percent": 11, "width_of_hyperbolic_range_eV": 0.0, "absorption_of_a_small_sphere_in_water_um2_per_um3": {"400 to 700 nm": 5.5, "700 to 1350 nm": 1.7}, "mean_interband_ε2_from_800_to_2500_nm": 55}, "ground_state": {"method": "r²SCAN", "program": "dft", "energy_above_hull_meV_per_atom": 73, "magnetic_order": "none"}, "notes_on_the_results": {"notes": ["The free electrons' plasma energy is 8.98 eV (9.6 along b, 8.9 at 13° from a and 8.5 at 20° from c). The plasmon is given for light polarised in the direction in which the crystal conducts best. With the transitions between bands, the lowest plasmon lies at 12.18 eV, where that polarisation's ε₁ rises through zero and ε₂, with the free electrons' part, is 0.13.", "For light polarised in the direction in which the crystal conducts best, the ε₂ of the transitions between bands is already over 1 at 0.3 eV, the lowest energy that is looked at, so no onset is given. A clear window, in which it stays under 1 just above the plasmon, is looked for only where the plasmon lies under 5 eV.", "At 633 nm, depending on the polarisation, the reflectance runs from 78 to 82%, a contrast of 4 points.", "The absorption of a small sphere of it in water has no strong, clear peak between 0.5 and 5 eV, but rises to 75 μm² per μm³ by 5 eV. The sphere's plasmon needs ε₁ near −3.5 and a small ε₂.", "The remaining notes are on the crystal's structure and ground state.", "The crystal's relaxation moved far from the starting structure."]}, "run_times": {"this_property": ["r²SCAN single point with independent-particle optics (4 atoms, 686 k-points, 55 bands, k·p interpolation between the k-points): 82 s on 4 vCPUs (Intel Xeon)."]}}